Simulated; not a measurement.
{"formula": "Pa2Pu3ZrN6", "space_group": "C2/m", "property": "electric field gradients and quadrupole couplings", "method": {"name": "r²SCAN", "program": "dft", "known_error": "In our tests on 74 crystals, none a known magnet or with a U, 83 quadrupole couplings lay typically 10% from the measured ones, but small ones can be far off, and in four salts with nearly degenerate d orbitals Fe's Mössbauer splittings were mostly 1.6 to 3 times too large."}, "notes": ["The gradients are for atoms at rest. Vzz is the tensor's principal value of largest size. A coupling is the size of eQVzz/h, for the isotope's tabulated quadrupole moment Q (Stone, IAEA, INDC(NDS)-0833, 2021). A site's number counts its element's sites in the structure's order.", "Spin–orbit coupling is left out, which can move the gradients at and beside Pa and Pu. In our tests it moved some heavy elements' by next to nothing, and Bi's in Bi₂Se₃ by over half.", "The gradients are those of the magnetic state, whose order, uneven filling of the orbitals or slight distortion can give a site a gradient or an asymmetry that the structure's symmetry forbids. Where it makes a site's atoms differ, the largest is given. An NQR line leaves out the hyperfine field of that order, which would split it.", "The remaining notes are on the crystal's structure and ground state.", "Few compounds of Pa have been made, so a missing competing phase is likelier than usual.", "A partly filled 5f shell has several states in r²SCAN, and a calculation can end in one that is up to 0.1 eV per atom above the lowest, with another gap and another ranking of the magnetic orders. In our tests, r²SCAN's volumes for metals with moments on plutonium ran from 6% too small to 10% too large.", "The ground state's moments on plutonium are the spins alone, without the orbital moments that spin–orbit coupling brings. The real moments on plutonium, and their order, may be quite different, and in many such metals they vanish.", "DFT can miss strong correlation in the 5f bands of protactinium and plutonium, so the real states at the Fermi level may be quite different.", "r²SCAN can give a metal moments that are too large, or that the real one lacks, and can choose the wrong order."], "caution": "Some of these results are doubtful; see the notes after them.", "values": {"sites": {"Pa": {"Vzz_1e21_V_per_m2": null}, "Pu1": {"Vzz_1e21_V_per_m2": null}, "Pu2": {"Vzz_1e21_V_per_m2": null}, "Zr": {"Vzz_1e21_V_per_m2": 1.45, "asymmetry": 0.18, "isotope": "91Zr", "quadrupole_coupling_size_MHz": 6.18, "highest_NQR_line_MHz": 1.84}, "N1": {"Vzz_1e21_V_per_m2": 1.28, "asymmetry": 0.31, "Vzz_axis": "along its bonds to Pu and Zr", "isotope": "14N", "quadrupole_coupling_size_MHz": 0.633, "highest_NQR_line_MHz": 0.524}, "N2": {"Vzz_1e21_V_per_m2": 1.26, "asymmetry": 0.4, "Vzz_axis": "along its bonds to Pu and Zr", "isotope": "14N", "quadrupole_coupling_size_MHz": 0.624, "highest_NQR_line_MHz": 0.531}}}, "structure": {"cell": {"a": 5.973, "b": 10.343, "c": 6.066, "beta": 109.11}, "sites": [["Pa", "4g", 0, 0.1666, 0], ["Pu", "2c", 0, 0, 0.5], ["Pu", "4h", 0, 0.335, 0.5], ["Zr", "2b", 0, 0.5, 0], ["N", "4i", 0.247, 0, 0.2225], ["N", "8j", 0.2368, 0.3362, 0.2199]], "relaxed_in": "r²SCAN", "starting_structure": "a calculated one from the Alexandria database"}, "ground_state": {"method": "r²SCAN", "program": "dft", "energy_above_hull_meV_per_atom": 2, "magnetic_order": "ferromagnetic", "kind_of_order_is_decided_in_this_method": false}, "notes_on_the_results": {"notes": ["In 10²¹ V/m², Vzz comes out as +21.8 (asymmetry 0.07) at Pa, −20.3 (asymmetry 0.20) at Pu1 and −19.5 (asymmetry 0.07) at Pu2. That isn't given as a value, since the f shell may be partly filled, and this calculation can't be relied on for which of its orbitals are filled.", "By Löwdin's projections, N1's p orbital along the axis of Vzz holds 1.32 electrons, and the two across it 1.34 each on average; N2's p orbital along the axis of Vzz holds 1.32 electrons, and the two across it 1.34 each on average. These counts move charge from anions to cations, so they compare only between sites with like neighbours, and to about 0.03 electron. In our tests an imbalance of under 0.2 electron followed the gradient poorly.", "At Zr, a coarser mesh of k-points may change the gradient by up to a quarter, or by 0.04 × 10²¹ V/m² where it is small.", "The remaining notes are on the crystal's structure and ground state.", "The magnetic order is undecided, since the lowest states are too close to rank with confidence.", "Spin–orbit coupling takes the ground state's density of states at the Fermi level from 0.32 to 0.44 per eV per atom."]}, "run_times": {"this_property": ["r²SCAN single point with electric field gradients, 2 runs (12 atoms, spin-polarised): 47 s (525 k-points) and 4.3 min (972 k-points) on 16 vCPUs.", "r²SCAN single point (12 atoms, 648 k-points, spin-polarised): 65 s on 16 vCPUs (AMD EPYC).", "Together these used 98 vCPU-minutes."]}}